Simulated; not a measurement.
{"formula": "Cu2Ge2AsP3", "space_group": "C2", "property": "Bader charges", "method": {"name": "r²SCAN, with Bader's analysis of the density", "program": "our DFT code", "known_error": "In our tests on over 100 crystals, our DFT code's and VASP's mean charges of an element differed by 0.01 e in the median, and by about 0.3 e at most, in perchlorates, where our DFT code's match a calculation with all the electrons."}, "notes": ["A Bader charge is not an oxidation state: in a salt it's usually smaller, and in an alloy it also counts how the atoms share the space.", "Our own script averages the atoms' charges, and gives any maximum of the density on a bond between two like atoms of a non-metal or metalloid to those atoms.", "Electrons between the atoms, as in an electride, count as an atom's unless the density has a maximum there."], "values": {"mean_charges_e": {"Cu": 0.28, "Ge": 0.63, "As": -0.3, "P": -0.51}, "mean_basin_volumes_Å3": {"Cu": 14.3, "Ge": 17.3, "As": 23.9, "P": 22.1}}, "structure": {"cell": {"a": 11.903, "b": 5.291, "c": 5.463, "beta": 116.83}, "sites": [["Cu", "4c", 0.1325, 0, 0.8706], ["Ge", "4c", 0.1259, 0.4825, 0.3815], ["As", "2a", 0, 0.763, 0], ["P", "2b", 0, 0.2184, 0.5], ["P", "4c", 0.2497, 0.2359, 0.2406]], "relaxed_in": "r²SCAN", "starting_structure": "a calculated one from the Open Quantum Materials Database"}, "ground_state": {"method": "r²SCAN", "program": "our DFT code", "energy_above_hull_meV_per_atom": 57, "magnetic_order": "none"}, "run_times": {"this_property": ["Our DFT code, r²SCAN single point with Bader charges (8 atoms, 600 k-points): 21 s on 16 vCPUs (AMD EPYC)."]}}